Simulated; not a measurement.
{"formula": "Cs2Rb2BeSb2", "space_group": "R-3m", "property": "spin–orbit splittings at the band edges", "method": {"name": "r²SCAN with spin–orbit coupling", "program": "dft", "known_error": "In our tests on 11 semiconductors with no atom heavier than tellurium, r²SCAN's split-off energies were typically 5% under the measured ones (in Carrier and Wei, arXiv:cond-mat/0403409), while its gaps are usually too narrow, and its spin splittings have had only one test against measurement (Sakano et al., arXiv:1205.3005)."}, "notes": ["The bands, and so the gap, were made self-consistent with spin–orbit coupling, with no atom moved.", "The crystal has an inversion, which with time reversal keeps every level twofold, so no band's spins are split.", "Coordinates of k are in the reciprocal axes of the conventional cell.", "The remaining notes are on the crystal's structure and ground state.", "The gap in r²SCAN+rVV10 is typically 20 to 30% too narrow, by our tests."], "values": {"r²SCAN_gap_without_the_coupling_eV": 1.62, "r²SCAN_gap_with_the_coupling_eV": 1.58, "valence_top_at": "zone-boundary point k = (0.5, 0, 0.5)", "conduction_bottom_at": "Γ", "valence_spin_splitting_meV": 0, "valence_spin_splitting_coefficient_α_eV_Å": 0, "conduction_spin_splitting_meV": 0, "conduction_spin_splitting_coefficient_α_eV_Å": 0}, "structure": {"cell": {"a": 6.311, "c": 28.237}, "sites": [["Cs", "6c", 0, 0, 0.3653], ["Rb", "6c", 0, 0, 0.2087], ["Be", "3a", 0, 0, 0], ["Sb", "6c", 0, 0, 0.0804]], "relaxed_in": "r²SCAN+rVV10", "starting_structure": "a calculated one from the Open Quantum Materials Database"}, "ground_state": {"method": "r²SCAN+rVV10", "program": "dft", "energy_above_hull_meV_per_atom": 6, "magnetic_order": "none"}, "notes_on_the_results": {"notes": ["Without the coupling, neither edge is a threefold level that lies clear of the other bands, so no split-off energy is given."]}, "run_times": {"this_property": ["r²SCAN single point, 2 runs (7 atoms): 7 s (32 k-points) and 16 s (196 k-points) on 4 vCPUs (Intel Xeon).", "r²SCAN single point with band energies, 2 runs (7 atoms, 32 k-points): 11 s (bands at 19 k-points) and 19 s (bands at 40 k-points) on 4 vCPUs (Intel Xeon).", "r²SCAN+SOC single point with band energies (7 atoms, 32 k-points, with a search for the band edges over many further k-points): 8 s on 16 vCPUs (Intel Xeon).", "Together these used 5.7 vCPU-minutes."]}}